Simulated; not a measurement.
{"property": "capture of carriers at a defect's level", "host": "polar orthorhombic HfO₂", "formula": "HfO2", "space_group": "Pca2_1", "defect": "a vacancy of O", "symbol": "v_O", "level": "(0/-1)", "lies_on": "site 2 of O's 2 kinds (4 Hf at a mean 2.18 Å in the crystal)", "series": ["Capture at the levels of v_O in polar orthorhombic HfO₂", "Capture at the (0/-1) level of v_O in polar orthorhombic HfO₂, alone and with a neighbouring defect", "Capture at the (0/-1) level of defects on a site of O in polar orthorhombic HfO₂", "Capture at the (0/-1) level of a vacancy on an anion's site, in several hosts"], "method": "Every value is calculated by DFT, and not measured, in our plane-wave PAW DFT code. Each is under its method's name: the screened hybrid HSE06; DD-r²SCAN, which is r²SCAN with a share of 1/ε∞ = 0.212 of unscreened exact exchange; the middle-range hybrid HISS; or plain r²SCAN, whose gap is too narrow. The cell has 144 sites, on r²SCAN's lattice, with one mean-value k-point and smooth cutoffs centred on 510 eV (HSE06 and HISS) and 540 eV (DD-r²SCAN and r²SCAN). Each charge's start came from a search of many sites, shapes and spins in r²SCAN and HSE06, on an earlier build. HSE06 relaxed those starts. To find two states that a downhill path joins, one charge's structure is then given the other charge and relaxed. Each method relaxed both states at those spins, and followed each along the line through the minima, with closed shells kept unpolarised. Lower electronic states were searched for at both minima's structures, and not at the other points. The points take a looser SCF tolerance than the default, which moved a test's energy by under 0.2 meV. Where the carrier leaves its orbital on the defect, the difference of the two curves is extended as a straight line. Levels have Kumagai and Oba's correction (Phys. Rev. B 89, 195205), and count from that method's own band edges. The ions beyond the cell are added, as a second vibration that a point charge displaces, to the relaxation energies, Huang–Rhys factors, light, barriers and cross-sections. Cross-sections follow Alkauskas, Yan and Van de Walle (Phys. Rev. B 90, 075202), on each method's anharmonic curves. All take HSE06's electron–phonon coupling with the bands within 26 meV of the edge, uncorrected for the cell's charge, and a point charge's Sommerfeld factor at HSE06's harmonic mean mass. That analysis is by our own code. There is no spin–orbit coupling, dispersion term, vibrational entropy or narrowing of the gap by vibrations.", "lab_check": {"result": "This kind missed most of the marks that were set before it was compared with measurements. Only its levels passed. The figures are HSE06's, mostly for Si, Ge and GaN, and no gate oxide or silicon nitride was checked.", "levels": "Passed in HSE06 and DD-r²SCAN, and missed in the other two. 55 of 57 were found, and missed by 0.13 eV on average (10% of the gap), and by up to 0.67. DD-r²SCAN's missed by 0.13, HISS's by 0.18 and r²SCAN's by 0.28. Differences within a host missed by 0.14 eV, which is 90% of their mean size, though those over 0.2 eV had the right sign in 93% of pairs. The only three in oxides (Ga₂O₃ and ZnO) were all about 0.4 eV too shallow (34 to 71% of their depth). HSE06's gaps of GaN and AlN are 8% too narrow, and the other hybrids' 5 to 16% too wide. Oxides' gaps may be further off.", "relaxation_energies": "Missed. 20 were too large by 0.17 eV on average (53% of the measured mean), as an offset and not a factor, and the other hybrids' were larger still. In GaN about 0.07 eV of that comes from how the measured ones are defined. Changes within a host were good to 28%, and those over 0.1 eV had the right sign in 96% of pairs. Ten phonon energies were 37% too low, largely as they leave out the ions beyond the cell.", "light": "Missed. All 16 energies were too low, by 0.45 eV on average (17%; DD-r²SCAN's missed by 12% and HISS's by 11%) and by up to 1.3 in ZnO, though changes over 0.2 eV within a host all had the right sign. Ten widths in GaN were within 11% on average, but their order was unreliable.", "cross_sections": "Missed badly. 30 of 44 got a value. The 16 that release under three times their relaxation energy were off by a median factor of 10, and by up to 10⁵. The other 14 were off by a median factor of about 6,000, and by up to 10¹⁰ or more, nearly all too low, as were all 7 at attractive centres.", "barriers": "Missed. The cross-sections' own had a value for only 11, which missed by 0.02 eV on average, or as much as their size. Of the 16 classical barriers on the curves, 8 were under 0.1 eV, and the rest were 0.12 to 2.3 eV. So a high barrier or a small cross-section here doesn't show that the real capture is slow."}, "known_error": "A random sample, of 69 levels of 25 defects, was repeated in HSE06 in a cell about twice as large, at one k-point. In gaps over 2 eV the levels moved by 0.3% of the gap on average, the relaxation energies by 1.5% of their mean and the barriers by 5% of theirs. In narrower gaps those were 1.3%, 7% and 27%, the last mostly in a few cases. Cross-sections typically moved under twofold, but at worst by over 10⁵ (in Ge). By the later, fuller set of those repeats, about one in nine distances between the minima, and one in seven Huang–Rhys factors, moved by 10% or more. Searching 26 crossings in all coordinates changed their barriers by about 20% of their mean, and lowered 5 by over 0.1 eV. In a small cell, VASP's HSE06 repeated 172 sums of the two relaxation energies to 0.3% of their mean in the wider gaps, and to 0.5% in the narrower. In one more it ended in another electronic state, and was 55% higher. A barrier that rests on an extended curve is rough. Searching 61 defects again, with three times the random moves, found a lower state at 7 of their 183 stable charges (4%).", "definitions": "Q is the mass-weighted distance along the straight line from the higher charge's minimum (x = 0) to the lower's (x = 1). A charge's relaxation energy is its energy at the other's structure above its own minimum. Its phonon energy is from the cell's curvature along Q about that minimum, and its Huang–Rhys factor counts the phonons in its relaxation. A barrier on the curves is the least classical energy at which the two states meet, with the carrier at its band's edge. Tunnelling or a crossing off the line can make a real activation energy far lower, and a repulsive centre's field adds to it. Marcus's is (released − λ)²/4λ, for the mean relaxation energy λ, where the two are within twofold. A capture is inverted if it releases more than the final charge's relaxation energy. Light's energies are vertical ones, between the level and that band's edge. They're given where they lie in the gap and both charges keep the carrier on the defect, and don't show that it glows. A width is at half height, for a Gaussian. It takes one vibration along the line for all those in the cell, and so is narrower than they would give wherever soft and stiff ones both take part. A cross-section is for direct capture by many phonons alone, into one final structure, and is the coefficient over √(3kT/m), with the density-of-states mass. It leaves out capture through excited or hydrogen-like states, other vibrations, Auger capture and light, so a real one can be far larger. The carrier is taken to be in its band, though many oxides trap holes by themselves. A host's atom between the sites, with an empty site beside it, has sometimes just swung aside by about 1 Å, with its bonds whole. A small v is a vacancy.", "band_gap_eV": {"HSE06": 6.09, "DD-r²SCAN": 6.88, "HISS": 6.97, "r²SCAN": 4.94}, "level_above_valence_band_eV": {"HSE06": 5.34, "DD-r²SCAN": 5.76, "HISS": 6.07, "r²SCAN": 4.47}, "distance_between_the_minima_u½Å": {"HSE06": 2.61, "DD-r²SCAN": 2.68, "HISS": 2.68, "r²SCAN": 2.53}, "longest_move_of_an_atom_Å": {"HSE06": 0.15, "DD-r²SCAN": 0.14, "HISS": 0.15, "r²SCAN": 0.14}, "part_of_each_relaxation_energy_from_ions_beyond_the_cell_eV": 0.29, "states": [{"charge": 0, "net_spin_μB": 0, "structure_in_HSE06": "A 4-fold site of O is empty.", "relaxation_energy_eV": {"HSE06": 0.87, "DD-r²SCAN": 0.91, "HISS": 0.94, "r²SCAN": 0.81}, "phonon_energy_meV": {"HSE06": 26, "DD-r²SCAN": 27, "HISS": 27, "r²SCAN": 26}, "Huang_Rhys_factor": {"HSE06": 26.0, "DD-r²SCAN": 27.0, "HISS": 27.0, "r²SCAN": 24.0}}, {"charge": -1, "net_spin_μB": 1, "structure_in_HSE06": "A 4-fold site of O is empty.", "relaxation_is_a_rough_one_from_an_extended_curve_in": "r²SCAN", "relaxation_energy_eV": {"HSE06": 0.76, "DD-r²SCAN": 0.81, "HISS": 0.84, "r²SCAN": 0.69}, "phonon_energy_meV": {"HSE06": 25, "DD-r²SCAN": 26, "HISS": 26, "r²SCAN": 24}, "Huang_Rhys_factor": {"HSE06": 22.0, "DD-r²SCAN": 24.0, "HISS": 24.0, "r²SCAN": 20.0}}], "electron_capture": {"reaction": "v_O(0) + e⁻ → v_O(-1)", "centre": "neutral", "energy_released_eV": {"HSE06": 0.75, "DD-r²SCAN": 1.11, "HISS": 0.9, "r²SCAN": 0.47}, "barrier_rests_on_an_extended_curve_in": "DD-r²SCAN, HISS and r²SCAN", "barrier_on_the_curves_eV": {"HSE06": 0.0, "DD-r²SCAN": 0.03, "HISS": 0.0, "r²SCAN": 0.02}, "Marcus's_barrier_eV": {"HSE06": 0.0, "DD-r²SCAN": 0.02, "HISS": 0.0, "r²SCAN": 0.03}, "emitted_light_eV": {"DD-r²SCAN": 0.3, "HISS": 0.06}, "absorbed_light_that_frees_the_carrier_eV": {"HSE06": 1.62, "DD-r²SCAN": 2.02, "HISS": 1.84, "r²SCAN": 1.28}, "direct_multiphonon_cross_section_at_300_K_cm²": {"HSE06": 9.8e-15, "DD-r²SCAN": 4.6e-15, "HISS": 9.8e-15, "r²SCAN": 4.4e-15}, "its_range_among_the_hybrids_in_decades": 0.3, "in_HSE06": {"coupling_eV_per_u½Å": 0.02, "coupling_taken_at": "v_O(-1)", "Sommerfeld_factor_at_300_K": 1.0, "coefficient_at_300_K_cm³_per_s": 8.3e-08, "cross_section_cm²": {"150 K": 1.6e-14, "450 K": 7.1e-15}, "its_activation_energy_near_300_K_eV": -0.02}}, "hole_capture": {"reaction": "v_O(-1) + h⁺ → v_O(0)", "centre": "attractive", "energy_released_eV": {"HSE06": 5.34, "DD-r²SCAN": 5.76, "HISS": 6.07, "r²SCAN": 4.47}, "barrier_on_the_curves_eV": {"HSE06": "over 2.5", "DD-r²SCAN": "over 2.5", "HISS": "over 2.5", "r²SCAN": "over 2.5"}, "Marcus's_barrier_eV": {"HSE06": "over 2.5", "DD-r²SCAN": "over 2.5", "HISS": "over 2.5", "r²SCAN": "over 2.5"}, "emitted_light_eV": {"HSE06": 4.46, "DD-r²SCAN": 4.85, "HISS": 5.13, "r²SCAN": 3.66}, "its_width_at_0_K_eV": {"HSE06": 0.47, "DD-r²SCAN": 0.48, "HISS": 0.49, "r²SCAN": 0.46}, "absorbed_light_that_frees_the_carrier_eV": {"DD-r²SCAN": 6.57, "HISS": 6.91}, "doubts_on_the_cross_section": "In HSE06 the capture releases over three times its relaxation energy, where one vibration gives far too little, and other routes usually take over. An attractive centre often captures much faster through its hydrogen-like states.", "direct_multiphonon_cross_section_at_300_K_cm²": {"HSE06": "under 1e-24", "DD-r²SCAN": "under 1e-24", "HISS": "under 1e-24", "r²SCAN": "under 1e-24"}, "in_HSE06": {"coupling_eV_per_u½Å": 0.0095, "coupling_taken_at": "v_O(0)", "Sommerfeld_factor_at_300_K": 10.0}}, "agreement_between_methods": {"the_level_lies": {"in the gap's upper half": "HSE06, DD-r²SCAN, HISS and r²SCAN"}, "the_lower_barrier_on_the_curves_is": {"the electron's": "HSE06, DD-r²SCAN, HISS and r²SCAN"}, "the_electron's_capture_is": {"not inverted": "HSE06 and r²SCAN", "inverted": "DD-r²SCAN and HISS"}, "the_hole's_capture_is": {"inverted": "HSE06, DD-r²SCAN, HISS and r²SCAN"}, "range_of_λ_among_the_hybrids_as_percent_of_its_mean": 8}, "atoms_in_HSE06": {"orbital_that_takes_the_carrier": "By Löwdin's projections at x = 0.5 and one k-point, which can make like atoms differ, it has 23% on Hf3 (mostly d), 22% on Hf1 (mostly d), 17% on Hf2 (mostly d) and 12% on Hf4 (mostly d), and 4% on the half of the atoms that is furthest from the defect.", "bonds_and_near_distances_that_change_most_Å_from_0_to_-1": ["Hf3–Hf1 3.470 → 3.304", "Hf3–Hf2 3.355 → 3.219", "Hf2–Hf1 3.396 → 3.277", "O8–Hf3 2.278 → 2.392", "O10–Hf3 2.054 → 2.132", "O4–Hf5 2.305 → 2.233", "Hf1–O9 2.160 → 2.227", "Hf4–O11 2.124 → 2.177", "Hf1–O7 2.047 → 2.094"], "shortest_distances_between_a_vacancy's_neighbours_Å": ["Hf–Hf 3.35 → 3.22 (3.41 in the perfect crystal)", "Hf–Hf 3.40 → 3.28 (3.46 in the perfect crystal)", "Hf–Hf 3.47 → 3.30 (3.52 in the perfect crystal)", "Hf–Hf 3.48 → 3.38 (3.46 in the perfect crystal)", "Hf–Hf 3.55 → 3.52 (3.52 in the perfect crystal)", "Hf–Hf 3.89 → 3.81 (3.90 in the perfect crystal)"], "columns": "atom | place at x = 0, in Å from the defect's middle | move to x = 1, in Å | moments at x = 0 and 1, in μB | Bader charges likewise", "nearest_atoms": ["Hf1 | -1.36 0.95 -1.25 | 0.04 -0.06 0.05 | 0.00 0.19 | 2.50 2.39", "Hf2 | -1.06 -1.35 1.23 | 0.00 0.03 -0.03 | 0.00 0.14 | 2.11 2.04", "Hf3 | 1.22 -1.37 -1.24 | -0.09 0.04 0.07 | 0.00 0.25 | 2.58 2.37", "Hf4 | 1.59 1.00 1.28 | 0.00 -0.02 -0.04 | 0.00 0.13 | 2.64 2.48", "O1 | 0.18 -0.01 2.46 | -0.01 0.01 0.00 | 0.00 0.00 | -1.42 -1.42", "O2 | 0.19 0.01 -2.46 | -0.01 0.00 -0.04 | 0.00 0.02 | -1.42 -1.43", "O3 | 0.69 -2.34 0.56 | 0.01 0.00 0.03 | 0.00 0.01 | -1.40 -1.40", "O4 | 2.57 -0.35 0.00 | 0.07 -0.04 0.00 | 0.00 0.02 | -1.41 -1.42", "O5 | -2.61 -0.39 0.00 | -0.04 0.03 0.02 | 0.00 0.02 | -1.41 -1.41", "O6 | -0.51 -2.38 -2.00 | 0.03 -0.09 -0.11 | 0.00 0.03 | -1.39 -1.39", "O7 | -0.51 2.67 -1.98 | 0.01 -0.01 0.01 | 0.00 0.01 | -1.38 -1.39", "O8 | 2.81 -0.38 -2.53 | 0.01 0.03 -0.02 | 0.00 0.00 | -1.40 -1.39", "O9 | -3.13 1.96 -1.96 | 0.01 0.00 0.00 | 0.00 0.00 | -1.38 -1.38", "O10 | 2.10 -3.07 -1.97 | 0.00 0.02 0.02 | 0.00 0.01 | -1.38 -1.39", "O11 | 2.11 1.97 3.10 | -0.01 -0.01 0.02 | 0.00 0.01 | -1.38 -1.39", "Hf5 | 4.20 -1.38 1.28 | 0.00 0.01 -0.01 | 0.00 0.01 | 2.78 2.77"]}, "curves_in_HSE06": {"columns": "x | Q in u½Å | the cell's energy in eV above its own minimum, of v_O(0) | of v_O(-1). Brackets mark a point that the curve leaves out, as one charge's electrons are changing their state there or before it, and a dash one that wasn't obtained.", "points": ["-2.16 | -5.64 | 2.594 | –", "-1.58 | -4.13 | 1.398 | –", "-1.03 | -2.69 | 0.598 | –", "-0.49 | -1.29 | 0.138 | (0.907)", "0.00 | 0.00 | 0.000 | 0.470", "0.25 | 0.65 | 0.036 | 0.275", "0.50 | 1.31 | 0.144 | 0.126", "0.75 | 1.96 | 0.325 | 0.032", "1.00 | 2.61 | 0.580 | 0.000", "1.52 | 3.98 | 1.358 | 0.150", "2.04 | 5.33 | 2.457 | 0.611", "2.56 | 6.69 | 3.898 | 1.408", "3.10 | 8.09 | 5.755 | 2.607"]}, "host_crystal": {"primitive_cell_Å": ["0.0000 5.0301 0.0000", "0.0000 0.0000 5.0588", "5.2461 0.0000 0.0000"], "supercell_matrix": [[-2, 1, -1], [1, -2, -1], [-1, -2, 1]], "nearest_image_Å": 12.4, "means_over_directions_in_r²SCAN": {"optical_permittivity": 4.71, "static_permittivity": 21.6, "mean_longitudinal_optical_phonon_meV": 81}, "masses_of_one_band_and_valley_in_HSE06": {"electron": {"density_of_states": 1.9, "harmonic_mean": 1.8}, "hole": {"density_of_states": 3.5, "harmonic_mean": 1.9}}}, "run_times": ["HSE06 relaxation and search for lower electronic states in our DFT code, 2 runs (143 atoms): 33 to 38 s each on one H200.", "HSE06 relaxation and search for lower electronic states in our DFT code (143 atoms): 31 s on one H100.", "HSE06 in our DFT code: both charges' relaxations, the points of both curves, and the searches for lower electronic states (143 atoms): 204 s on one H100.", "HSE06 relaxation of the perfect supercell, and band edges in the primitive cell, in our DFT code (144 atoms): 20 s on one H200.", "HSE06 electron–phonon couplings with the band edges in our DFT code (143 atoms): 177 s on one H200.", "DD-r²SCAN in our DFT code: both charges' relaxations, the points of both curves, and the searches for lower electronic states (143 atoms): 263 s on one H100.", "DD-r²SCAN relaxation of the perfect supercell, and band edges in the primitive cell, in our DFT code (144 atoms): 23 s on one H200.", "HISS in our DFT code: both charges' relaxations, the points of both curves, and the searches for lower electronic states (143 atoms): 279 s on one H200.", "HISS relaxation of the perfect supercell, and band edges in the primitive cell, in our DFT code (144 atoms): 46 s on one H200.", "r²SCAN in our DFT code: both charges' relaxations, the points of both curves, and the searches for lower electronic states (143 atoms): 1,054 s on 32 vCPUs (AMD EPYC).", "r²SCAN relaxation of the perfect supercell, and band edges in the primitive cell, in our DFT code (144 atoms): 34 s on 32 vCPUs (AMD EPYC)."]}